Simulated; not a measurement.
{"formula": "C18H13BrN2O", "space_group": "P-1", "property": "spin–orbit splittings at the band edges", "method": {"name": "r²SCAN with spin–orbit coupling", "program": "dft", "known_error": "In our tests on 11 semiconductors with no atom heavier than tellurium, r²SCAN's split-off energies were typically 5% under the measured ones (in Carrier and Wei, arXiv:cond-mat/0403409), while its gaps are usually too narrow, and its spin splittings have had only one test against measurement (Sakano et al., arXiv:1205.3005)."}, "notes": ["The bands, and so the gap, were made self-consistent with spin–orbit coupling, with no atom moved.", "The crystal has an inversion, which with time reversal keeps every level twofold, so no band's spins are split.", "Coordinates of k are in the reciprocal axes of the conventional cell.", "The remaining notes are on the crystal's structure and ground state.", "In a crystal of molecules, the gap in r²SCAN+rVV10 was typically 35 to 45% narrower than by G₀W₀ in our tests."], "structure": {"cell": {"a": 6.058, "b": 7.143, "c": 16.456, "alpha": 85.58, "beta": 87.01, "gamma": 86.18}, "sites": [["C", "2i", 0.0216, 0.0498, 0.174], ["C", "2i", 0.1145, 0.8308, 0.6737], ["C", "2i", 0.0716, 0.2408, 0.2854], ["C", "2i", 0.1397, 0.1845, 0.2078], ["C", "2i", 0.1661, 1.0183, 0.7855], ["C", "2i", 0.2375, 0.9566, 0.7097], ["C", "2i", 0.2747, 0.425, 0.9308], ["C", "2i", 0.2711, 0.7321, 0.3368], ["C", "2i", 0.3016, 0.3972, 0.6246], ["C", "2i", 0.3192, 0.6105, 0.1969], ["C", "2i", 0.3248, 0.2661, 0.1627], ["C", "2i", 0.3477, 0.7634, 0.4124], ["C", "2i", 0.382, 0.4285, 0.6997], ["C", "2i", 0.3983, 0.7503, 0.9306], ["C", "2i", 0.4084, 0.57, 0.9033], ["C", "2i", 0.4085, 0.4388, 0.1568], ["C", "2i", 0.4051, 0.6369, 0.2798], ["C", "2i", 0.4373, 0.2996, 0.5698], ["H", "2i", 0.0751, 0.0021, 0.1149], ["H", "2i", 0.1667, 0.786, 0.6139], ["H", "2i", 0.1045, 0.784, 0.322], ["H", "2i", 0.1351, 0.447, 0.6092], ["H", "2i", 0.1383, 0.6105, 0.2025], ["H", "2i", 0.1273, 0.7786, 0.0076], ["H", "2i", 0.1664, 0.3401, 0.3134], ["H", "2i", 0.258, 0.1192, 0.8135], ["H", "2i", 0.2423, 0.8381, 0.456], ["H", "2i", 0.2766, 0.5058, 0.7425], ["H", "2i", 0.2707, 0.9778, -0.0151], ["H", "2i", 0.3863, 1.0075, 0.6788], ["H", "2i", 0.3554, 0.7341, 0.1557], ["O", "2i", 0.4431, 0.1511, 0.1083], ["N", "2i", 0.1676, 0.2998, 0.9529], ["N", "2i", 0.2722, 0.8354, 0.9878], ["Br", "2i", 0.3218, 0.2438, 0.4699]], "relaxed_in": "r²SCAN+rVV10", "starting_structure": "a measured one from the Crystallography Open Database"}, "values": {"r²SCAN_gap_without_the_coupling_eV": 2.92, "r²SCAN_gap_with_the_coupling_eV": 2.92, "valence_top_at": "Γ", "conduction_bottom_at": "zone-boundary point k = (0.5, 0, 0.5)", "valence_spin_splitting_meV": 0, "valence_spin_splitting_coefficient_α_eV_Å": 0, "conduction_spin_splitting_meV": 0, "conduction_spin_splitting_coefficient_α_eV_Å": 0}, "ground_state": {"method": "r²SCAN+rVV10", "program": "dft", "energy_above_hull_meV_per_atom": 259, "magnetic_order": "none"}, "notes_on_the_results": {"notes": ["Without the coupling, neither edge is a threefold level that lies clear of the other bands, so no split-off energy is given.", "The remaining notes are on the crystal's structure and ground state.", "Its volume ends 6% smaller than in the measured structure from which it began. The calculation leaves out thermal and zero-point expansion."]}, "run_times": {"this_property": ["r²SCAN single point, 2 runs (70 atoms): 14 s (16 k-points) and 48 s (60 k-points) on 16 vCPUs (Intel Xeon).", "r²SCAN single point with band energies, 3 runs (70 atoms, 16 k-points): from 12 s (bands at 44 k-points) to 22 s (bands at 15 k-points) on 16 vCPUs, summing to 52 s.", "r²SCAN+SOC single point with band energies (70 atoms, 16 k-points, with a search for the band edges over many further k-points): 36 s on 16 vCPUs (Intel Xeon).", "Together these used 40 vCPU-minutes."]}}